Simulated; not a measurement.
{"formula": "FeSi2", "space_group": "P4/mmm", "property": "shifts of the vibrations at Γ with pressure", "method": {"name": "harmonic modes at Γ, from force constants by displacements in r²SCAN, in cells with 2% less and more volume, with the shape and atoms relaxed, in the same magnetic order", "program": "The DFT code, with our own scripts for the modes and their slopes", "known_error": "In our only test on a metal, Sb, the slope was nearly twice the measured one, while in 14 insulators without moments, half of 62 measured slopes, all under 10 cm⁻¹ per GPa, were met within 0.4."}, "notes": ["A Grüneisen parameter is −d ln ν/d ln V, and a slope is that times the frequency over the bulk modulus, both at zero pressure and 0 K.", "In our tests, two codes' Grüneisen parameters differed by up to 0.15 for lines above 170 cm⁻¹, and mostly by up to 0.4 for those from 90 to 150, and none under 90 was compared.", "The k-points can move a metal's low modes far: in our tests a denser mesh raised one by half in one metal, and made a large imaginary one real in another.", "The remaining notes are on the crystal's structure and ground state.", "A real form can lie above another if it is made at high pressure or temperature. DFT can also misrank two forms, as r²SCAN puts rutile above anatase, and hcp Co above bcc.", "r²SCAN puts the magnetic metals Cr, Fe and Co too low in energy beside many of their compounds, so one that has been made can seem unstable, most of all where that element is among its competing phases."], "caution": "Some of these results are doubtful; see the notes after them.", "values": {"highest_mode_slope_cm-1_per_GPa": 4.3, "highest_mode_gruneisen_parameter": 1.49, "least_gruneisen_parameter_of_modes_from_50_cm-1": 1.03, "modes": [{"frequency_cm-1": 240, "symmetry": "Eg", "allowed_in": "Raman", "gruneisen_parameter": 1.03, "slope_cm-1_per_GPa": 1.3, "kinetic_energy_and_motion": "Si 100%"}, {"frequency_cm-1": 295, "symmetry": "Eu", "allowed_in": "infrared", "gruneisen_parameter": 1.9, "slope_cm-1_per_GPa": 2.9, "kinetic_energy_and_motion": "Fe 50%, Si 50%; stretches Fe–Si"}, {"frequency_cm-1": 371, "symmetry": "A2u", "allowed_in": "infrared", "gruneisen_parameter": 1.41, "slope_cm-1_per_GPa": 2.7, "kinetic_energy_and_motion": "Fe 50%, Si 50%; stretches Fe–Si"}, {"frequency_cm-1": 560, "symmetry": "A1g", "allowed_in": "Raman", "gruneisen_parameter": 1.49, "slope_cm-1_per_GPa": 4.3, "kinetic_energy_and_motion": "Si 100%; stretches Si–Si"}], "bulk_modulus_GPa": 193, "percent_change_of_axes_for_1_percent_of_volume": {"a": 0.39, "c": 0.21}}, "measured": ["Measured: bulk modulus 182 GPa (α)."], "structure": {"cell": {"a": 2.684, "c": 5.102}, "sites": [["Fe", "1a", 0, 0, 0], ["Si", "2h", 0.5, 0.5, 0.2708]], "relaxed_in": "r²SCAN", "starting_structure": "a calculated one from the Materials Project"}, "ground_state": {"method": "r²SCAN", "program": "dft", "energy_above_hull_meV_per_atom": 71, "magnetic_order": "ferromagnetic", "kind_of_order_is_decided_in_this_method": false}, "notes_on_the_results": {"notes": ["If it's really a metal, free electrons largely hide the infrared lines.", "A separate calculation of its harmonic spectrum, by frozen waves, found no imaginary mode at its own wavevectors.", "The remaining notes are on the crystal's structure and ground state.", "The crystal lies 71 meV per atom above another structure of this formula, a measured one (COD 2106045) in space group Cmce.", "The magnetic order is undecided, since the lowest states are too close to rank with confidence. DFT often gives a metal weak moments that the real one lacks, so this one's may not be real."]}, "run_times": {"this_property": ["r²SCAN relaxation in a fixed cell, 5 runs (3 atoms, 5,776 k-points, spin-polarised): from 8 s (1 step) to 15 s (3 steps) on 16 vCPUs (AMD EPYC), summing to 60 s.", "r²SCAN finite-difference Γ-point phonons with their ground state, 3 runs (3 atoms, 5,202 k-points, spin-polarised): 62 to 78 s each on 16 vCPUs (AMD EPYC), summing to 3.5 min.", "Together these used 73 vCPU-minutes."]}}